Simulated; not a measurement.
{"formula": "ScRhPo", "space_group": "F-43m", "property": "band gap", "method": {"name": "HSE06, without phonons or spin–orbit coupling, but for the values that name the coupling", "program": "dft", "known_error": "In our tests HSE06 closed several narrow gaps, of up to 0.3 eV, and an optical one of 0.75 eV. A zero can also be false where the real crystal has a lower symmetry."}, "notes": ["The calculation keeps the crystal's symmetry, so it could miss a gap that needs orbitals or charges to order, or atoms to pair.", "The remaining notes are on the crystal's structure and ground state.", "Nearly all the compounds of Po from which the hull is built are copies of like elements' compounds, so a missing competing phase is likelier than usual."], "caution": "The crystal's structure or ground state is in some doubt; see the notes after the results.", "values": {"band_gap_eV": 0.0, "band_gap_with_spin_orbit_eV": 0.0}, "structure": {"cell": {"a": 6.422}, "sites": [["Sc", "4a", 0, 0, 0], ["Rh", "4c", 0.25, 0.25, 0.25], ["Po", "4b", 0.5, 0.5, 0.5]], "relaxed_in": "r²SCAN", "starting_structure": "a guess, made by putting other elements into another crystal's structure, with its cell estimated from like compounds, by learned potentials and a fit to DFT's volumes"}, "ground_state": {"method": "r²SCAN", "program": "dft", "energy_above_hull_meV_per_atom": 0, "band_gap_eV": 0.0, "band_gap_with_spin_orbit_eV": 0.0, "magnetic_order": "none"}, "notes_on_the_results": {"notes": ["The bands touch, cross or nearly do, so any gap is under 0.05 eV.", "The band edges aren't followed once the gap has closed, so how far the bands overlap or have crossed is unknown.", "When HSE06 is made self-consistent with spin–orbit coupling, any gap is still under 0.05 eV.", "The remaining notes are on the crystal's structure and ground state.", "The ground state's bands, in r²SCAN, touch or overlap only slightly, and that functional can close a real gap."]}, "run_times": {"this_property": ["HSE06 single point (3 atoms, 6×6×6 k-mesh): 14 s on 16 vCPUs (Intel Xeon).", "HSE06+SOC single point (3 atoms, 6×6×6 k-mesh): 51 s on 16 vCPUs (Intel Xeon).", "Together these used 17 vCPU-minutes."]}}